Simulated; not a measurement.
{"material": "Ta", "structure_type": "bcc", "space_group": "Im-3m (229)", "method": "Plane-wave PAW DFT, on a perfect, fully ordered crystal. r²SCAN, PBEsol and RPBE each relaxed it at 0 K within its space group, and searched its primitive cell for a lower electronic or magnetic state. Each keeps its own lattice. The main method is r²SCAN, whose lattice and moments any further method takes, with no such search. Spin–orbit coupling is left out unless it's named. The linearised Boltzmann equation was solved with harmonic phonons and their couplings from density-functional perturbation theory. It leaves out thermal expansion, anharmonicity, defects, and scattering by other electrons or by spins. A mean resistivity is that of the mean conductivity. A mean free path is the Fermi surface's ρλ over the resistivity, unless it's weighted by the current.", "lab_check": "This method passed its lab check on elemental metals. At room temperature the main method differed from the measured phonon-limited resistivities of 7 nonmagnetic cubic metals by 8% on average (6 too low), and gave no value for one hexagonal one. In the one magnet, whose scattering by spins it leaves out, it was 55% too low. It differed from less certain values for Ru by 13% on average (all too low).", "conventional_cell_by_method": {"r²SCAN": {"a_A": 3.3048}, "PBEsol": {"a_A": 3.281}, "RPBE": {"a_A": 3.3394}}, "primitive_cell_in_r²SCAN": {"vectors_A": [[-1.6524, 1.6524, 1.6524], [1.6524, -1.6524, 1.6524], [1.6524, 1.6524, -1.6524]], "fractional_sites": [["Ta", 0.0, 0.0, 0.0]]}, "doubts": ["Some of these results are doubtful; see the notes after them."], "by_method": {"r²SCAN": {"resistivity_uohm_cm": {"295 K": 13.9, "373 K": 17.8, "673 K": 32.4}, "at_295_K": {"mean_free_path_nm": 3.11, "current_weighted_mean_free_path_nm": 3.47}, "on_the_0_K_Fermi_surface": {"electron_phonon_coupling": 1.01, "transport_coupling": 0.975, "log_mean_phonon_meV": 12.3, "squared_plasma_energy_eV2": 78.6}}, "PBEsol": {"resistivity_uohm_cm": {"295 K": 12.1, "373 K": 15.5, "673 K": 28.3}, "at_295_K": {"mean_free_path_nm": 3.4, "current_weighted_mean_free_path_nm": 3.79}, "on_the_0_K_Fermi_surface": {"electron_phonon_coupling": 0.938, "transport_coupling": 0.892, "log_mean_phonon_meV": 12.6, "squared_plasma_energy_eV2": 82.9}}, "RPBE": {"resistivity_uohm_cm": {"295 K": 14.0, "373 K": 17.8, "673 K": 32.5}, "at_295_K": {"mean_free_path_nm": 3.14, "current_weighted_mean_free_path_nm": 3.51}, "on_the_0_K_Fermi_surface": {"electron_phonon_coupling": 0.936, "transport_coupling": 0.9, "log_mean_phonon_meV": 12.0, "squared_plasma_energy_eV2": 72.5}}, "r²SCAN with spin–orbit coupling": {"resistivity_uohm_cm": {"295 K": 14.4, "373 K": 18.4, "673 K": 33.7}, "at_295_K": {"mean_free_path_nm": 3.02, "current_weighted_mean_free_path_nm": 3.36}, "on_the_0_K_Fermi_surface": {"electron_phonon_coupling": 1.0, "transport_coupling": 0.975, "log_mean_phonon_meV": 12.2, "squared_plasma_energy_eV2": 75.7}}}, "mean_resistivity_at_295_K": {"range_across_methods_as_percent_of_their_mean": 17.0, "over_copper's_in_the_same_functional": {"r²SCAN": 8.39, "PBEsol": 7.48, "RPBE": 7.48, "r²SCAN with spin–orbit coupling": 8.71}}, "convergence_in_r²SCAN_at_295_K": {"meshes": {"electrons": [24, 24, 24], "phonons": [6, 6, 6], "scattering": [24, 24, 24]}, "compared_with": {"electrons": [36, 36, 36], "phonons": [9, 9, 9], "scattering": [34, 34, 34]}, "largest_change_of_the_resistivity_along_an_axis_percent": -0.3}, "notes_on_the_results": {"doubts": ["By 673 K its mean free path is as short as 1.3 nm, or a few atomic spacings, where the Boltzmann equation is unreliable."]}, "run_times": ["r²SCAN relaxation of the crystal, with a search for lower electronic states, in the DFT code (1 atoms): 34 s on 16 vCPUs (AMD EPYC).", "PBEsol relaxation of the crystal, with a search for lower electronic states, in the DFT code (1 atoms): 15 s on 32 vCPUs (AMD EPYC).", "RPBE relaxation of the crystal, with a search for lower electronic states, in the DFT code (1 atoms): 22 s on 32 vCPUs (AMD EPYC).", "r²SCAN phonons and phonon-limited resistivity, in the DFT code, 3 runs (1 atoms): 167 to 961 s each on 32 vCPUs (AMD EPYC).", "PBEsol phonons and phonon-limited resistivity, in the DFT code, 2 runs (1 atoms): 101 to 116 s each on 32 vCPUs (AMD EPYC).", "RPBE phonons and phonon-limited resistivity, in the DFT code, 2 runs (1 atoms): 97 to 112 s each on 32 vCPUs (AMD EPYC).", "r²SCAN with spin–orbit coupling phonons and phonon-limited resistivity, in the DFT code, 2 runs (1 atoms): 679 to 690 s each on 32 vCPUs (AMD EPYC)."]}